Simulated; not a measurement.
{"formula": "Ag2Ga2TeSe3", "space_group": "C2", "property": "Raman spectrum", "method": {"name": "harmonic modes at Γ, from force constants by displacements in r²SCAN+rVV10, and Born charges and Raman tensors by perturbation theory in r²SCAN, with Placzek's formula for a powder's areas at 532 nm and 300 K, off resonance", "program": "The DFT code, with our own scripts for the modes, their symmetries and their areas", "known_error": "In our tests on 40 insulators, half of 110 measured Raman lines were met within 1.4%, and nine in ten within 7%; the line of largest area was the one that is measured strongest in 8 of 10 crystals (whose spectra we took from memory), and no efficiency was set against a measured one."}, "notes": ["Strongest means of largest area. Widths aren't calculated, and a narrow line may stand taller.", "Only a few kinds of bond are examined in naming a mode's motion, so it may also stretch others.", "Stability away from Γ wasn't calculated.", "The values leave out spin–orbit coupling.", "The remaining notes are on the crystal's structure and ground state.", "r²SCAN+rVV10 puts Cu's and Ag's filled d levels too high, so such a compound's gap is typically 0.6 to 1.1 eV too narrow, and can close."], "caution": "Some of these results are doubtful; see the notes after them.", "structure": {"cell": {"a": 12.629, "b": 6.01, "c": 6.144, "beta": 117.71}, "sites": [["Ag", "4c", 0.1343, 0, 0.8754], ["Ga", "4c", 0.1276, 0.4748, 0.3867], ["Te", "2a", 0, 0.7146, 0], ["Se", "2b", 0, 0.2561, 0.5], ["Se", "4c", 0.251, 0.2306, 0.286]], "relaxed_in": "r²SCAN+rVV10", "starting_structure": "a calculated one from the Materials Project"}, "values": {"lines_allowed_by_symmetry": 21, "strongest_line_cm-1": 166, "strongest_line_percent_of_area": 62, "strongest_line_efficiency_1e-9_per_cm_per_sr": 8000, "total_efficiency_1e-9_per_cm_per_sr": 13000, "lines": [{"frequency_cm-1": 19, "symmetry": "B", "area_percent_of_strongest": null, "kinetic_energy_and_motion": "Ag 62%, Se 19%"}, {"frequency_cm-1": 24, "symmetry": "A", "area_percent_of_strongest": null, "kinetic_energy_and_motion": "Ag 62%, Se 27%"}, {"frequency_cm-1": 54, "symmetry": "B", "area_percent_of_strongest": 8, "kinetic_energy_and_motion": "Ag 47%, Ga 28%, Se 16%"}, {"frequency_cm-1": 55, "symmetry": "A", "area_percent_of_strongest": 1, "kinetic_energy_and_motion": "Ag 78%"}, {"frequency_cm-1": 75, "symmetry": "B", "area_percent_of_strongest": "<1", "kinetic_energy_and_motion": "Ga 32%, Ag 29%, Te 22%"}, {"frequency_cm-1": 78, "symmetry": "A", "area_percent_of_strongest": "<1", "kinetic_energy_and_motion": "Ga 39%, Se 30%, Ag 30%"}, {"frequency_cm-1": 121, "symmetry": "A", "area_percent_of_strongest": 4, "kinetic_energy_and_motion": "Ag 47%, Te 26%, Ga 18%"}, {"frequency_cm-1": 130, "symmetry": "B", "area_percent_of_strongest": 5, "kinetic_energy_and_motion": "Ag 42%, Se 28%, Ga 24%"}, {"frequency_cm-1": 136, "symmetry": "B", "area_percent_of_strongest": 4, "kinetic_energy_and_motion": "Te 60%, Ag 30%"}, {"frequency_cm-1": 147, "symmetry": "A", "area_percent_of_strongest": 12, "kinetic_energy_and_motion": "Se 39%, Ga 24%, Ag 20%"}, {"frequency_cm-1": 149, "symmetry": "B", "area_percent_of_strongest": 3, "kinetic_energy_and_motion": "Se 88%"}, {"frequency_cm-1": 156, "symmetry": "A", "area_percent_of_strongest": 8, "kinetic_energy_and_motion": "Se 65%, Ag 32%"}, {"frequency_cm-1": 160, "symmetry": "B", "area_percent_of_strongest": 9, "kinetic_energy_and_motion": "Se 75%, Ag 22%"}, {"frequency_cm-1": 166, "symmetry": "A", "area_percent_of_strongest": 100, "kinetic_energy_and_motion": "Se 77%"}, {"frequency_cm-1": 185, "symmetry": "B", "area_percent_of_strongest": "<1", "kinetic_energy_and_motion": "Se 50%, Te 37%"}, {"frequency_cm-1": 221, "symmetry": "A", "area_percent_of_strongest": "<1", "kinetic_energy_and_motion": "Ga 68%, Se 19%"}, {"frequency_cm-1": 223, "symmetry": "B", "area_percent_of_strongest": 2, "kinetic_energy_and_motion": "Ga 44%, Se 43%; stretches Ga–Se"}, {"frequency_cm-1": 236, "symmetry": "A", "area_percent_of_strongest": "<1", "kinetic_energy_and_motion": "Se 50%, Ga 50%; stretches Ga–Se"}, {"frequency_cm-1": 236, "symmetry": "B", "area_percent_of_strongest": "<1", "kinetic_energy_and_motion": "Ga 62%, Se 37%; stretches Ga–Se"}, {"frequency_cm-1": 239, "symmetry": "A", "area_percent_of_strongest": 1, "kinetic_energy_and_motion": "Ga 58%, Se 42%; stretches Ga–Se"}, {"frequency_cm-1": 240, "symmetry": "B", "area_percent_of_strongest": "<1", "kinetic_energy_and_motion": "Se 57%, Ga 43%; stretches Ga–Se"}], "optical_modes_by_where_symmetry_allows_them": {"Raman and infrared": "10A + 11B"}, "mean_electronic_permittivity": 8.3}, "ground_state": {"method": "r²SCAN+rVV10", "program": "dft", "energy_above_hull_meV_per_atom": 12, "magnetic_order": "none"}, "notes_on_the_results": {"notes": ["Its lines under 50 cm⁻¹ aren't counted among the strongest, in the shares or in the efficiencies. They lie close to the laser's own line, and their areas go nearly as the inverse square of an unsure frequency. As calculated, and in percent of the strongest line above 50 cm⁻¹, those areas are 3 at 19 and 3 at 24 cm⁻¹.", "In the vibration at 166 cm⁻¹, with the largest move of an atom taken as 0.1 Å, the first-order changes of length include +0.03 to +0.04 Å for Ga–Se (2.42 to 2.43 Å long), +0.06 Å for Ga–Te (2.60 Å long), −0.08 to −0.03 Å for Ag–Se (2.63 to 2.65 Å long, and changing most at 2.65) and −0.02 Å for Ag–Te (2.76 Å long).", "With a least direct gap of only 0.82 eV in r²SCAN+rVV10, the Raman strengths are rough, and in our test a gap of 1.2 eV gave ZnO the wrong strongest line. They grow fast as a gap narrows, so any error in the gap shows in them, and a laser of 2.33 eV that is near the real gap, or above it, gives other strengths, by resonance.", "The lowest frequency is too near zero to tell whether the crystal would distort, since for such a vibration a real one under 20 cm⁻¹ can't be told from an imaginary one.", "Polar modes are given at their transverse frequencies, with only the Raman area that is scattered within about 15 cm⁻¹ of those. Their longitudinal and oblique waves scatter at other frequencies, up to 262 cm⁻¹, and are left out of the lines, the total and the shares."]}, "run_times": {"this_property": ["r²SCAN+rVV10 finite-difference Γ-point phonons with their ground state (8 atoms, 120 k-points): 12 min on 4 vCPUs (Intel Xeon Platinum 8259CL).", "r²SCAN DFPT permittivity and Born charges with their ground state (8 atoms, 120 k-points, 7×7×7 k-mesh for the density and further k-points of its own for the field's response): 8.1 min on 4 vCPUs (AMD EPYC).", "r²SCAN DFPT Raman tensors and χ⁽²⁾ with their ground state (8 atoms, 4×4×4 k-mesh, 7×7×7 k-mesh for the density and further k-points of its own for the field's response): 12 min on 16 vCPUs (AMD EPYC).", "Together these used 4.5 vCPU-hours."]}}